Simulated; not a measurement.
{"formula": "Y3MgZn2", "space_group": "P4/mmm", "property": "relaxed structure and formation energy", "method": {"name": "r²SCAN", "program": "dft", "known_error": "On alloys and other crystals with few anions or none in our tests, it missed measured formation enthalpies by 0.05 eV per atom and volumes by 1.5% on average. Its competing phases and elements may have used any of our builds. Put on one zero, their energies agreed within 0.13 meV per atom in nine of ten, but about one magnetic run in fifty ended in another state."}, "notes": ["A learned potential took the relaxation's first steps, and DFT finished it. No distortion of lower symmetry was looked for, except any that an order of spins or orbitals brings, so the crystal may be unstable against one.", "The hull is built from a list of measured and predicted phases of these elements, in the same method. Most of those were relaxed by a learned potential and then loosely by DFT, which in a few left the potential's cell as it was.", "In our tests the cohesive energies of 22 transition metals missed by 0.4 eV per atom on average, and a compound carries its elements' errors in proportion.", "The states at the Fermi level are averaged over about 0.1 eV.", "A label such as Y1 counts that element's sites, in the structure's order.", "The formation energy is relative to hcp Y (ferromagnetic in r²SCAN, unlike the real metal; the moments lower that metal by about 40 meV per Y atom), hcp Mg and hcp Zn.", "Our list of phases has no other structure of this formula, so none was compared."], "caution": "Some of these results are doubtful; see the notes after them.", "structure": {"cell": {"a": 3.597, "c": 11.271}, "sites": [["Y", "1a", 0, 0, 0], ["Y", "2g", 0, 0, 0.3093], ["Mg", "1d", 0.5, 0.5, 0.5], ["Zn", "2h", 0.5, 0.5, 0.1595]], "relaxed_in": "r²SCAN", "before_relaxation": {"source": "a calculated one from the Alexandria database", "space_group": "P4/mmm", "cell": {"a": 3.604, "c": 11.314}, "sites": [["Y", "1a", 0, 0, 0], ["Y", "2g", 0, 0, 0.3099], ["Mg", "1d", 0.5, 0.5, 0.5], ["Zn", "2h", 0.5, 0.5, 0.1596]]}}, "values": {"formation_energy_eV_per_atom": -0.294, "energy_above_hull_meV_per_atom": 1, "cohesive_energy_eV_per_atom": 3.13, "band_gap_eV": 0.0, "states_at_fermi_level_per_eV_per_atom": 0.82, "unenhanced_sommerfeld_coefficient_mJ_per_K2_per_mol_of_atoms": 1.94, "density_g_per_cm3": 4.8, "volume_Å3_per_atom": 24.3, "magnetic_order": "ferromagnetic", "kind_of_order_is_decided_in_this_method": false, "net_moment_μB_per_formula_unit": 0.24, "dimensions_of_bonding": 3, "is_polar": false, "nearest_neighbours_Å": {"Y–Zn": 3.05, "Y–Mg": 3.33}, "neighbours": {"Y1": "8 Zn at 3.11 Å and 6 Y (2 at 3.49 and 4 at 3.60 Å)", "Y2": "4 Zn at 3.05 Å, 4 Mg at 3.33 Å and 5 Y (1 at 3.49 and 4 at 3.60 Å)", "Mg": "8 Y at 3.33 Å and 4 Mg at 3.60 Å", "Zn": "8 Y (4 at 3.05 and 4 at 3.11 Å) [cube]"}, "shortest_distances_of_other_pairs_Å": {"Zn–Zn": 3.6, "Mg–Zn": 3.84}, "lowest_mixture_of_other_formulas": [{"formula": "Y2Zn", "space_group": "Pnma", "share_of_atoms": 0.5, "formation_energy_eV_per_atom": -0.273, "structure_is_from": "OQMD"}, {"formula": "YMgZn", "space_group": "P-62m", "share_of_atoms": 0.5, "formation_energy_eV_per_atom": -0.317, "structure_is_from": "the Materials Project"}], "energy_above_that_mixture_meV_per_atom": 1}, "notes_on_the_results": {"notes": ["The relaxed crystal is itself among the listed phases, one from Alexandria.", "The magnetic order is undecided, since the lowest states are too close to rank with confidence. DFT often gives a metal weak moments that the real one lacks, so this one's may not be real."]}, "run_times": {"relaxation_and_ground_state": ["The learned potential PET-MAD, first guess at the structure, which DFT may not use (6 atoms): 13 s on 4 vCPUs (AMD EPYC).", "r²SCAN single point, 11 runs: from 6 s (6 atoms, 256 k-points, light settings) to 49 s (6 atoms, 588 k-points, spin-polarised) on 4 vCPUs (AMD EPYC), summing to 3.3 min.", "r²SCAN relaxation (6 atoms, 256 k-points, spin-polarised, 4 steps): 12 s on 16 vCPUs (AMD EPYC).", "r²SCAN single point with band energies (6 atoms, 588 k-points, bands at 149 k-points, spin-polarised): 14 s on 16 vCPUs (AMD EPYC).", "Together these used 21 vCPU-minutes."]}}